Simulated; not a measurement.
{"formula": "Rb2PbPuO6", "space_group": "R-3m", "property": "refractive index and optical absorption", "method": {"name": "r²SCAN by independent particles, moved to HSE06's gap, without excitons, local fields, phonons or spin–orbit coupling", "program": "dft", "known_error": "We have no test on magnets, and in our tests on 54 other crystals with direct gaps over 1.2 eV, it missed the refractive index measured below the gap by 3% on average."}, "notes": ["In a magnet one shift for all transitions is crude, and those within an ion's own shell, which colour many such crystals, are missing. With Pb and Pu, spin–orbit coupling could lower the edge by anything from almost nothing to about 1.2 eV, and no value from this spectrum is corrected for that. If p, d or f levels of Pb and Pu form a band edge, spin–orbit coupling mixes them, which can brighten a weak or forbidden transition, though not one that parity forbids. r²SCAN misplaces the f levels of Pu, so the transitions from or to them are unreliable.", "Spin–orbit coupling, which is left out, splits a partly filled f shell, and may change the gap and this spectrum markedly.", "The onsets share the error of HSE06's gap. We have no test on such magnets, and in our tests on four magnetic dioxides of actinides HSE06 missed the measured gap by 0.3 eV on average.", "The remaining notes are on the crystal's structure and ground state.", "A partly filled 5f shell has several states in r²SCAN, and a calculation can end in one that is up to 0.1 eV per atom above the lowest, with another gap and another ranking of the magnetic orders. An order of the 5f electrons can distort a crystal far more here than it really does: in our tests it strained a cubic one by 3.5%.", "r²SCAN puts the filled 5f levels of plutonium too high and the empty ones too low, so the real gap may be much wider than r²SCAN's, as it was by 1.5 to 2 eV in our tests of three dioxides.", "r²SCAN can choose the wrong magnetic order, or give one to a crystal that really has none."], "caution": "Some of these results are doubtful; see the notes after them.", "values": {"refractive_index_at_long_wavelengths": 2.64, "electronic_permittivity": 6.98, "refractive_index_at_589_nm": 2.88, "refractive_index_at_589_nm_by_polarisation": {"across c": 2.92, "along c": 2.8}, "birefringence_at_long_wavelengths": 0.015, "birefringence_at_589_nm": 0.121, "abbe_number": null, "onset_of_direct_absorption_at_1_per_μm_eV": 1.26, "onset_above_band_gap_eV": 0.18, "onset_of_direct_absorption_at_10_per_μm_eV": 1.3, "direct_absorption_at_589_nm_per_μm": 5.7, "efficiency_of_an_ideal_solar_cell_0.5_μm_thick_by_direct_absorption_percent": 22.9}, "structure": {"cell": {"a": 6.108, "c": 30.145}, "sites": [["Rb", "6c", 0, 0, 0.1247], ["Rb", "6c", 0, 0, 0.3747], ["Pb", "3a", 0, 0, 0], ["Pb", "3b", 0, 0, 0.5], ["Pu", "6c", 0, 0, 0.2463], ["O", "18h", 0.1503, 0.8497, 0.7155], ["O", "18h", 0.161, 0.839, 0.2079]], "relaxed_in": "r²SCAN", "starting_structure": "a calculated one from the Alexandria database"}, "ground_state": {"method": "r²SCAN", "program": "dft", "energy_above_hull_meV_per_atom": 34, "magnetic_order": "antiferromagnetic"}, "notes_on_the_results": {"notes": ["Every transition is moved up by 0.51 eV, which makes the least direct gap 1.26 eV, as in HSE06. The band gap in HSE06 is 1.09 eV, and without phonons nothing is absorbed between the two.", "The transition across r²SCAN's least direct gap is weak: its Kane energy 2|p|²/m is 0.08 eV, as a mean over polarisations (0.12 across c and 0.01 along c). That is summed over the 2 transitions within about 0.03 eV of the lowest. No transition at that point up to 3.0 eV higher has a mean Kane energy of 1 eV. But absorption is strong just above that gap, so the transition across the least direct gap doesn't describe the edge.", "Up to 8 eV, the mean ε₂, smoothed by 0.1 eV, has peaks of 4.2 at 1.4 eV, 9.4 at 3.1 eV, 7.0 at 5.3 eV and 2.6 at 7.5 eV.", "Light of 589 nm lies above the direct gap, so the index there is the real part of a complex one, which we haven't tested and which can change fast with the wavelength. The mean index rises by 0.6091 from 656 to 486 nm, for an Abbe number of 3.1, which doesn't count, since the crystal absorbs at or near those wavelengths.", "Sunlight (AM1.5G) offers 44.4 mA/cm² above the band gap of 1.09 eV, of which a film 500 nm thick on a mirror, with no reflection at its front, absorbs 31.7 by direct transitions. With only the radiative loss of a perfect absorber with that gap, a film's efficiency would be 22.9%.", "The remaining notes are on the crystal's structure and ground state.", "The crystal's relaxation began in space group Fm-3m with 10 atoms in the primitive cell, and didn't keep that symmetry.", "The ground state's moments on plutonium are the spins alone, without the orbital moments that spin–orbit coupling brings. The real moments on plutonium, and their order, may be quite different, or they may vanish.", "Against the structure on which the magnetic orders were first compared, the lowest one's relaxation shifts atoms by up to 0.15 Å.", "The ground state's band edges weren't searched for again with spin–orbit coupling, so its gap with that may be too wide."]}, "run_times": {"this_property": ["HSE06 single point with band energies (40 atoms, 16 k-points, bands at 4 k-points, spin-polarised): 12 min on 32 vCPUs (Intel Xeon).", "PBEsol+U single point, 4 runs (40 atoms, 16 k-points, spin-polarised): 84 s to 3.9 min each on 4 vCPUs (Intel Xeon), summing to 8.4 min.", "PBEsol+U search for the lowest filling of the orbitals (40 atoms, 16 k-points, spin-polarised, light settings): 4.6 min on 4 vCPUs (Intel Xeon).", "HSE06 single point (40 atoms, 16 k-points, spin-polarised): 8.6 min on 16 vCPUs (Intel Xeon).", "r²SCAN single point with independent-particle optics, 2 runs (40 atoms, 100 k-points, spin-polarised): 52 s (1 k-point for the optics, 101 empty bands) and 15 min (180 empty bands, k·p interpolation between the k-points) on 16 vCPUs (AMD EPYC).", "Together these used 14 vCPU-hours."]}}